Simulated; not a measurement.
{"film": "HfSi", "face": "HfSi(210)", "precursor": "HfCp2Cl2", "co_reactants": ["SiH3N(CH3)2"], "abbreviations": {"CpH": "cyclopentadiene, C5H6", "Cp": "cyclopentadienyl, C5H5"}, "about": "A calculated cycle of thermal atomic layer deposition (ALD), in growth on one face of the film itself, so it says nothing of nucleation on another material. Its values are calculated, and use a measurement only where they say so. The precursor and the process may never have been tried, and volatility wasn't calculated. * marks an adsorbed species, (g) a gas and (s) a solid. Formulas show which atoms are joined, and no multiple bonds.", "caveat": "In rev-vdW-DF2's tests of this slab with Cl, CO and an adatom, a finer k-mesh than the energies' moved an energy of adsorption by up to 0.004 eV (0.2%), a wider cell (where the site was the same) by 0.009 eV (0.5%), and more held layers by 0.07 eV (4.1%), where the percentages are of those energies' mean size.", "series": ["Thermal ALD on HfSi(210) with SiH3N(CH3)2, in which the metal's precursor changes", "Thermal ALD on HfSi(210) from HfCp2Cl2, in which the co-reactant changes", "Thermal ALD from HfCp2Cl2 and SiH3N(CH3)2, in which the film or its face changes"], "conditions": "HfCp2Cl2 at 10 Pa for 2 s, then SiH3N(CH3)2 at 100 Pa for 10 s, each followed by 5 s in vacuum.", "method": {"slab": "The slab was cut from the crystal at rev-vdW-DF2's lattice (a = 6.878, b = 3.778, c = 5.234 Å), and is 6.0 Å thick, with its lowest 42% of atoms held and Si outermost. In rev-vdW-DF2 it had the lowest surface energy of 39 endings of 9 low-index faces that aren't polar, each in its smallest cell, at chemical potentials midway between those of the film's equilibria with its two neighbouring solids.", "dft": "Plane-wave PAW DFT in our DFT code. Each adsorbed fragment and each step was calculated alone on a slab about 11 to 14 Å wide. Learned potentials proposed poses and paths, and rev-vdW-DF2 gave the structures and the adsorbates' harmonic vibrations. r²SCAN+rVV10, optB88-vdW and RPBE are single points on those. optB88-vdW is close kin to rev-vdW-DF2, so their agreement shows little. RPBE has no dispersion, and can leave a molecule unbound on those structures, which acts as a false barrier to its landing, so its kinetics means little for bulky precursors.", "network": "The steps were listed by rule: the loss of each ligand, the scissions of small fragments, chosen transfers of H and of ligands, and the ways to volatile products. A step outside that list may be faster. A metal complex or silane that any of our cycles doses is taken only in the pose in which it lands, even where a step makes it on the face. Some have a form that is lower by 0.2 to about 2 eV, so such a step can be far too slow. A larger ligand breaks down only by the one or two routes that a rough search with the learned potential PET-MAD found easiest, and takes H in one order. That choice matters: for one Ru precursor, adding other cycles' carbon fragments cut the growth 7 to 600 times, and the precursor's own deposition thousands of times.", "rates": "Harmonic transition-state theory, on the adsorbates' own modes less a saddle's lowest, with those under 50 cm⁻¹ raised to that, and ideal gases with their full entropy. There's no tunnelling, and equivalent paths count once. Diffusion and a molecule's landing in its adsorbed state are assumed to have no barrier. An atom joins or leaves a solid, with no barrier, as a bare adatom. On a flat face a lone one usually lies well above the solid, so the last ligand may leave more easily at a real step or island. A metal atom can also do so with one of the face's O, as at a kink, and in a further run with one halogen. Either can give etching, which may or may not be real. Where DFT's layers of a compound film's own elements, or of Al or Zn, gather into islands, atoms also pass straight between those and the solids, which can speed etching as well as growth, though a step's values are a lone adatom's. Other atoms first have to leave theirs.", "simulation": "Our own mean-field rate equations, with 15 sites a nm² and nothing fitted to measurements, ran from the clean face for up to 100 cycles. Residues can go on building up for thousands, so even a growth that isn't marked as still changing may later fall, or stop. By-products never return, one with a metal, Si or B but no C or H leaves no faster than its vapour pressure in that functional allows (where it isn't also a reactant, and the calculated solids and 100 Pa of O2 can make it up; RPBE's is often many powers of ten above the others', and can give false etching), and the face keeps its structure. In a cycle, residues stay on top and block the face, and a solid that their chemical potentials favour is only noted. The precursor was also run by itself, on the steps that all its cycles on this face share, and once more with its metal's carbides, nitrides, oxides and phosphides free to grow and one atomic layer of the film within reach. Any carbon of its own can also become graphite, with no barrier, in a third such run, and in no other. In those three its own O, and its N except on a nitride, are crowded as its other fragments are. No other solid has a surface of its own, so the model can miss the growth of an oxide that ends a real window. The cycles ended sooner only where they repeated exactly, or were very slow to integrate. Any others are marked as still changing if their deposit varied by over 5% plus 0.005 atoms a nm² in the last 30, unless they swing. A swing's mean can depend on the time steps. The metal and each calculated compound of the film's two elements can grow, with no barrier to nucleation or to mixing, though a bare metal atom reaches a compound only through its pure solid, and one atomic layer of the earlier film can react in each cycle, or in the whole of a reactant's run by itself. Many windows rest on that depth. Si or B that nothing takes up stays adsorbed, so its dose limits itself by assumption. Bare foreign adatoms that are under 1e-20 a site name no solid, unless the face also holds islands of them, or bare carbon chains.", "crowding": "A fragment's binding weakens as in DFT's layers of it, or of one with the same two or more atoms other than H, and steeply beyond the densest, which a small cell can make too sharp for a large ligand. Any other, and NH3, is raised by the layer's spreading pressure times its van der Waals footprint, and if it's volatile by at most its binding. Any attraction in DFT's layers is left out, unless single atoms gather into islands. A gas with a calculated vapour pressure counts as volatile above 1e-4 Pa, a sharp switch that can itself start or stop the growth. Only this cycle's own layers lend their curves, so another cycle on this face may crowd the same fragment differently. A molecule that may lie on top of the layer takes almost no room, so one that evaporates slowly can pile up past a layer. A metal complex's saddle is raised as its reactants are, and any other by the mean of its two sides. There are no hydrogen bonds between unlike species, so NH3 and H2O are hindered too much. In 5678 of our rev-vdW-DF2 calculations of a fragment or a saddle in a layer of another, made after this rule was chosen, the mean rise was 0.52 eV, and 0.80 eV by this rule, whose mean error was 0.50 eV (77% of the rises' mean size). 40% of those layers were of O, CO, Cl or F, and 75% on pure metals. A full layer can jam, since a step's products need their whole size in it, which can give a false lack of growth. Growth can be very sensitive to those sizes: making one residue 7% smaller cut one cycle's a hundredfold, and giving fragments that differ only in H their own sizes, in place of one, moved some onsets by over 200 K, in several functionals alike. The model also assumes that H crowds only H, that bare metal atoms crowd only each other, that a co-reactant's own O, N, halogen, Si, B, Al or Zn species crowd only each other (but for O beside a halide or oxide precursor), and that all the rest crowd each other. In DFT's layers those groups do crowd each other. The assumption stands in for a real layer's defects and for reactions on top of it, so the groups' amounts can add up to more than a real face holds. One further run has a single group. Where a layer was calculated in two cells, and its lone fragment binds more strongly in the wider one than in the narrower, that gain is left out, as is any smaller repulsion."}, "checks_against_measurements": ["This model missed our pass mark against published processes (70% of each outcome right, and temperatures within 50 K, better than guessing their median and 75% in order). So did an earlier version, whose cases guided its changes. It ran at its own doses, on flat faces, and is fitted to no case, but wasn't built blind to any. Growth counted, self-limited or not, at any temperature that the paper tried, unless one foreign solid stayed favoured. The figures are rev-vdW-DF2's. Its new cases are too few for a pass. Of 6 processes that grew the metal, it grew it in 3, but all of those are just old cases with one more dose. In 6 that grew an oxide or a nitride, it grew no metal, but nothing else either. For 7 precursors, its temperatures of decomposition were a mean 219 K from the published ones (42% of the absolute temperature; +162 K with its sign), or 120 K (23%; +40 K) if their carbon can become graphite, against 85 K for guessing their median. Many of the published ones are only upper bounds, and one is disputed. On the old cases, which are no test of the changes, it grew the metal in 19 of the 24 that did (RPBE in 4, and rev-vdW-DF2 in 2 if every adsorbate crowds every other), and wrongly in 3 of the 11 that didn't. It was off by 78 K (16%; +58 K) in 18 lowest reported temperatures of growth, against 47 K for guessing, and by 267 K (50%; +255 K) in 8 of decomposition, or 126 K (24%; +37 K) with graphite, against 86 K. Temperatures outside 50 to 650 °C count as those ends, and without graphite 9 of the 15 precursors didn't decompose below 650 °C. Most of the processes that grew the metal burn the ligands of Ru, Rh or Ir, and none confirms the model's growth from a chloride, or of a silicide or an aluminide.", "The model also missed our pass mark on published processes for Co, Cu, Ni, Pt, W and four nitrides, with no silicide or aluminide among them. They were listed beforehand, but the model was then changed after runs on closely related cycles, and a few weren't calculated. In rev-vdW-DF2 it grew the metal in 13 of 15 that did (7 if every adsorbate crowds every other, and 4 in RPBE), though two of those were only a Cu precursor's own decomposition. The count stayed at 13 until more of nitrogen's steps were added, which made it 14, but that came after these results had been seen, so the gain is no test. It grew the metal in just 2 of 12 more that had been set aside as poorer tests. It grew a conducting nitride in 2 of 10 that did, and only from 450 °C. Of 28 that gave an oxide, another nitride or nothing, it wrongly grew the conductor in 11 (4 with that crowding), and nothing in 14. With O₂ or O₃ as the only co-reactant, all 12 processes of Co, Cu, Ni and W really gave oxides, but it gave the metal in 7. It was off by a mean 122 K (23% of the absolute temperature; +89 K with its sign) in 11 lowest reported temperatures of growth, most of all on the nitrides, against 79 K for guessing their median. In 11 temperatures of decomposition, many only bounds and none on Cu or Ni, it was off by 264 K (51%; +264 K), or 135 K (26%; +84 K) with graphite, against 66 K. Those figures count as 650 °C the 2 that didn't grow below that, and the 7 that didn't decompose (1 with graphite).", "Against the tabulated enthalpies of 26 whole reactions of 12 precursors (halides, carbonyls and RuO₄), for each molecule of precursor, the mean absolute error was 1.57 eV (47% of the mean size) in rev-vdW-DF2, 1.59 (47%) in r²SCAN+rVV10, 1.94 (57%) in optB88-vdW and 1.76 (52%) in RPBE. Every one was too far uphill in every method, so the methods' spread doesn't show this error. VASP repeated three of them in all but RPBE, and was a further 0.05 to 0.36 eV uphill (2% to 13% of the error). In rev-vdW-DF2, 93 differences between them of over 0.3 eV (5.1 on average) were 15% off, and 95% had the right sign. So rev-vdW-DF2 missed our pass mark (0.5 eV and 15%). For 3 that burn two precursors' ligands, the mean absolute error was 5.53 eV (8.9% of the mean size) in rev-vdW-DF2, 4.46 (7.1%) in r²SCAN+rVV10, 5.67 (9.1%) in optB88-vdW and 4.88 (7.8%) in RPBE. So rev-vdW-DF2 missed our pass mark (the same).", "Against 15 barriers of small molecules on Ru, Rh, Ir and NiAl, derived from measurements (three are those of functionals that match molecular beams, one of them RPBE), the mean absolute error was 0.41 eV (46% of the mean size) in rev-vdW-DF2, 0.50 (55%) in r²SCAN+rVV10, 0.35 (39%) in optB88-vdW and 0.16 (18%) in RPBE. On average rev-vdW-DF2 put the 7 from the gas 0.56 eV (77%) too low, the 5 splittings on the surface 0.29 eV (31%) too low and the 3 recombinations 0.28 eV (22%) too high. In rev-vdW-DF2, 29 differences between them of over 0.2 eV (0.87 on average) were 58% off, and 86% had the right sign. So rev-vdW-DF2 missed our pass mark (0.2 eV and 25%, with differences under 50% off and 85% right in sign). RPBE met it. Trends between faces are barely tested. No measured case had a halogen, a precursor or a large ligand, or was on Mo or a silicide.", "Against 9 binding energies of H, O and small molecules on Ru, Rh and Ir, derived from measurements, the mean absolute error was 0.33 eV (29% of the mean size) in rev-vdW-DF2, 0.49 (43%) in r²SCAN+rVV10, 0.33 (29%) in optB88-vdW and 0.29 (25%) in RPBE. In rev-vdW-DF2, all of them were too strong. RPBE's error is mostly that of NH₃ and two alkanes, which it binds too weakly or not at all. In rev-vdW-DF2, 7 differences between them of over 0.2 eV (0.61 on average) were 25% off, and 100% had the right sign. So rev-vdW-DF2 missed our pass mark (0.2 eV and 25%, with differences under 50% off and 85% right in sign). Trends between faces are barely tested. No measured case had a halogen, a precursor or a large ligand, or was on Mo or a compound."], "this_network": {"fragments": 105, "steps": {"with a saddle": 151, "with no saddle on their lowest proposed path": 3, "with an estimated top": 5, "dropped, since a fragment of theirs falls apart by itself": 2, "left out for want of a value": 1}, "layers": 19, "left_out": ["SiCl* + H* → HCl* + Si*"]}, "how_steps_are_given": "Each functional's list is the reaction energy and the barrier (electronic, in eV), and log10 of the rate constant per second at 200, 300 and 400 °C. All are for the bare face, and count from reactants that lie apart, so crowding changes them. A rate is the constant times each reactant's coverage, and a landing's is for one site at its dose's pressure. The bonds and the prefactor are rev-vdW-DF2's, and the prefactor goes with the electronic barrier at 300 °C. The lists of fastest steps rank only scissions, chosen transfers and desorption, and not additions or most other reverse steps, which may be faster.", "cycle": {"simulation": "rev-vdW-DF2's at 400 °C", "outcome": "no growth of HfSi, with solid C favoured", "route": "A closed route for one unit of film, which doesn't run at any useful rate. It's pieced together from the commonest steps in any of that simulation's cycles, with a preference for taking up a co-reactant and for ordinary by-products.", "net": {"reaction": "HfCp2Cl2(g) + SiH3N(CH3)2(g) → HfSi(s) + 2 CpH(g) + CH3NCH2(g) + 2 HCl(g)", "electronic energy, and free energy at 200, 300 and 400 °C with each gas at 1 bar, in eV": {"rev-vdW-DF2": [4.93, 2.68, 2.25, 1.82], "r²SCAN+rVV10": [5.4, 3.15, 2.72, 2.29], "optB88-vdW": [5.28, 3.03, 2.6, 2.17], "RPBE": [4.15, 1.9, 1.47, 1.04]}, "agreement": "The functionals agree on the sign at 300 °C, where they differ by up to 1.25 eV, or 55% of its mean size."}, "doses": [{"dose": "HfCp2Cl2", "sum": "HfCp2Cl2(g) + 2 CHCHC* + Si* → HfSi(s) + 2 CpH(g) + 2 HCl(g) + 3 C2*", "steps": [{"step": "HfCp2Cl2(g) → HfCp2Cl2*", "rev-vdW-DF2": [-1.95, 0.0, 3.6, 3.6, 3.5], "r²SCAN+rVV10": [-2.09, 0.0, 3.6, 3.6, 3.5], "optB88-vdW": [-2.07, 0.0, 3.6, 3.6, 3.5], "RPBE": [-0.21, 0.0, 0.0, -0.2, -0.2]}, {"step": "HfCp2Cl2* → HfCp2Cl* + Cl*", "rev-vdW-DF2": [0.03, 0.09, 11.4, 11.5, 11.6], "r²SCAN+rVV10": [0.12, 0.12, 11.3, 11.5, 11.6], "optB88-vdW": [0.14, 0.14, 11.4, 11.5, 11.6], "RPBE": [0.38, 0.38, 10.0, 10.7, 11.1], "bonds_at_the_saddle": "Hf–Cl 3.26 Å", "log10_prefactor": 12.3}, {"step": "HfCp2Cl* → HfCpCl* + (Cp)*", "rev-vdW-DF2": [-0.48, 0.35, 9.1, 9.8, 10.3], "r²SCAN+rVV10": [-0.42, 0.37, 9.0, 9.7, 10.2], "optB88-vdW": [-0.46, 0.32, 9.4, 10.1, 10.5], "RPBE": [-0.75, 0.21, 10.6, 11.0, 11.3], "bonds_at_the_saddle": "Hf–C 2.85 Å", "log10_prefactor": 12.9}, {"step": "HfCpCl* → Hf(Cp)* + Cl*", "rev-vdW-DF2": [0.94, 1.25, 0.0, 2.3, 4.0], "r²SCAN+rVV10": [1.08, 1.39, -1.5, 1.1, 2.9], "optB88-vdW": [0.91, 1.23, 0.3, 2.5, 4.2], "RPBE": [0.8, 1.1, 1.5, 3.6, 5.1], "bonds_at_the_saddle": "Hf–Cl 3.47 Å", "log10_prefactor": 13.3}, {"step": "Hf(Cp)* → Hf* + (Cp)*", "rev-vdW-DF2": [1.49, 2.06, -8.5, -4.7, -2.0], "r²SCAN+rVV10": [1.83, 2.36, -11.7, -7.4, -4.3], "optB88-vdW": [1.45, 1.99, -7.7, -4.1, -1.5], "RPBE": [1.68, 2.19, -9.9, -5.8, -3.0], "bonds_at_the_saddle": "Hf–C 3.37 Å", "log10_prefactor": 13.4}, {"step": "CHCHC* → CHC* + CH*", "times": "2", "rev-vdW-DF2": [0.7, 1.68, -3.4, -0.3, 1.8], "r²SCAN+rVV10": [0.64, 1.76, -4.2, -1.1, 1.2], "optB88-vdW": [0.69, 1.66, -3.2, -0.2, 1.9], "RPBE": [0.67, 1.62, -2.7, 0.2, 2.2], "bonds_at_the_saddle": "C–C 2.09 Å", "log10_prefactor": 14.4}, {"step": "CHC* → C2* + H*", "times": "2", "rev-vdW-DF2": [0.2, 1.01, 3.7, 5.4, 6.6], "r²SCAN+rVV10": [0.22, 1.11, 2.7, 4.5, 5.9], "optB88-vdW": [0.2, 1.0, 3.8, 5.5, 6.7], "RPBE": [0.35, 1.17, 2.1, 4.0, 5.4], "bonds_at_the_saddle": "C–H 1.87 Å", "log10_prefactor": 14.3}, {"step": "CH* → C* + H*", "times": "2", "rev-vdW-DF2": [0.78, 1.69, -3.8, -0.9, 1.2], "r²SCAN+rVV10": [0.95, 1.84, -5.4, -2.1, 0.1], "optB88-vdW": [0.75, 1.73, -4.2, -1.2, 0.9], "RPBE": [1.01, 1.78, -4.7, -1.6, 0.6], "bonds_at_the_saddle": "C–H 1.79 Å", "log10_prefactor": 14.0}, {"step": "(Cp)* + H* → CpH*", "times": "2", "rev-vdW-DF2": [0.66, 1.05, 1.0, 3.0, 4.5], "r²SCAN+rVV10": [0.66, 1.11, 0.4, 2.6, 4.1], "optB88-vdW": [0.71, 1.07, 0.8, 2.9, 4.3], "RPBE": [0.77, 1.0, 1.6, 3.5, 4.9], "bonds_at_the_saddle": "C–H 1.13 Å", "log10_prefactor": 12.3}, {"step": "CpH* → CpH(g)", "times": "2", "rev-vdW-DF2": [1.17, 1.17, 5.9, 7.9, 9.4], "r²SCAN+rVV10": [1.24, 1.24, 5.1, 7.3, 8.8], "optB88-vdW": [1.12, 1.12, 6.3, 8.3, 9.7], "RPBE": [-0.08, 0.0, 13.0, 13.1, 13.1], "log10_prefactor": 18.2}, {"step": "Cl* + H* → HCl(g)", "times": "2", "note": "No minimum was found for HCl*, whose pieces stand for it.", "rev-vdW-DF2": [1.99, 1.99, -5.9, -2.2, 0.3], "r²SCAN+rVV10": [2.1, 2.1, -7.0, -3.1, -0.4], "optB88-vdW": [2.07, 2.07, -6.7, -2.9, -0.2], "RPBE": [1.53, 1.53, -0.9, 1.9, 3.8], "log10_prefactor": 15.3}, {"step": "2 C* → C2*", "rev-vdW-DF2": [-0.84, 0.83, 4.7, 6.2, 7.3], "r²SCAN+rVV10": [-1.08, 0.84, 4.5, 6.1, 7.2], "optB88-vdW": [-0.7, 0.85, 4.5, 6.1, 7.1], "RPBE": [-1.08, 0.67, 6.4, 7.6, 8.4], "bonds_at_the_saddle": "C–C 2.42 Å", "log10_prefactor": 13.5}, {"step": "Hf* → Hf(s)", "reaction_energy_eV": {"rev-vdW-DF2": -1.46, "r²SCAN+rVV10": -1.71, "optB88-vdW": -1.49, "RPBE": -1.51}}, {"step": "Hf(s) + Si* → HfSi(s)", "reaction_energy_eV": {"rev-vdW-DF2": -1.74, "r²SCAN+rVV10": -1.95, "optB88-vdW": -1.7, "RPBE": -1.73}}]}, {"dose": "SiH3N(CH3)2", "sum": "SiH3N(CH3)2(g) + 3 C2* → CH3NCH2(g) + 2 CHCHC* + Si*", "steps": [{"step": "SiH3N(CH3)2(g) → SiH3N(CH3)2*", "rev-vdW-DF2": [-1.79, 0.0, 5.0, 4.9, 4.9], "r²SCAN+rVV10": [-1.91, 0.0, 5.0, 4.9, 4.9], "optB88-vdW": [-1.76, 0.0, 5.0, 4.9, 4.9], "RPBE": [-0.61, 0.0, 5.0, 4.1, 3.5]}, {"step": "SiH3N(CH3)2* → SiH2N(CH3)2* + H*", "rev-vdW-DF2": [-0.23, 0.1, 12.8, 12.9, 12.9], "r²SCAN+rVV10": [-0.25, 0.13, 12.4, 12.6, 12.7], "optB88-vdW": [-0.17, 0.12, 12.6, 12.7, 12.8], "RPBE": [-0.15, 0.12, 12.6, 12.7, 12.8], "bonds_at_the_saddle": "Si–H 2.04 Å", "log10_prefactor": 13.8}, {"step": "SiH2N(CH3)2* → SiHN(CH3)2* + H*", "rev-vdW-DF2": [0.05, 0.29, 10.9, 11.3, 11.6], "r²SCAN+rVV10": [0.11, 0.35, 10.2, 10.8, 11.2], "optB88-vdW": [0.06, 0.32, 10.5, 11.0, 11.4], "RPBE": [0.08, 0.3, 10.7, 11.2, 11.5], "bonds_at_the_saddle": "Si–H 2.07 Å", "log10_prefactor": 13.8}, {"step": "SiHN(CH3)2* → SiN(CH3)2* + H*", "rev-vdW-DF2": [0.22, 0.56, 7.8, 8.8, 9.5], "r²SCAN+rVV10": [0.31, 0.68, 6.6, 7.8, 8.6], "optB88-vdW": [0.26, 0.61, 7.4, 8.4, 9.1], "RPBE": [0.33, 0.66, 6.9, 8.0, 8.8], "bonds_at_the_saddle": "Si–H 2.10 Å", "log10_prefactor": 13.7}, {"step": "SiN(CH3)2* → N(CH3)2* + Si*", "rev-vdW-DF2": [0.33, 0.82, 5.3, 6.7, 7.8], "r²SCAN+rVV10": [0.32, 0.93, 4.1, 5.8, 7.0], "optB88-vdW": [0.34, 0.83, 5.1, 6.6, 7.7], "RPBE": [0.1, 0.76, 5.9, 7.2, 8.2], "bonds_at_the_saddle": "N–Si 2.78 Å", "log10_prefactor": 13.9}, {"step": "N(CH3)2* → CH3NCH2* + H*", "rev-vdW-DF2": [0.18, 0.87, 4.3, 5.6, 6.6], "r²SCAN+rVV10": [0.19, 0.95, 3.5, 5.0, 6.0], "optB88-vdW": [0.33, 0.95, 3.4, 4.9, 6.0], "RPBE": [0.66, 1.19, 0.9, 2.8, 4.2], "bonds_at_the_saddle": "C–H 1.74 Å", "log10_prefactor": 13.3}, {"step": "CH3NCH2* → CH3NCH2(g)", "rev-vdW-DF2": [1.7, 1.7, 0.5, 3.5, 5.6], "r²SCAN+rVV10": [1.79, 1.79, -0.5, 2.7, 4.9], "optB88-vdW": [1.64, 1.64, 1.0, 4.0, 6.0], "RPBE": [0.64, 0.64, 11.8, 12.8, 13.1], "log10_prefactor": 18.4}, {"step": "C2* + H* → CHC*", "times": "2", "rev-vdW-DF2": [-0.2, 0.82, 4.8, 6.3, 7.4], "r²SCAN+rVV10": [-0.22, 0.89, 4.1, 5.7, 6.9], "optB88-vdW": [-0.2, 0.8, 5.0, 6.5, 7.5], "RPBE": [-0.35, 0.82, 4.8, 6.3, 7.4], "bonds_at_the_saddle": "C–H 1.87 Å", "log10_prefactor": 13.5}, {"step": "C2* → 2 C*", "rev-vdW-DF2": [0.84, 1.67, -3.7, -0.7, 1.4], "r²SCAN+rVV10": [1.08, 1.93, -6.5, -3.0, -0.6], "optB88-vdW": [0.7, 1.54, -2.4, 0.4, 2.3], "RPBE": [1.08, 1.75, -4.7, -1.5, 0.8], "bonds_at_the_saddle": "C–C 2.42 Å", "log10_prefactor": 13.9}, {"step": "C* + H* → CH*", "times": "2", "rev-vdW-DF2": [-0.78, 0.92, 3.6, 5.3, 6.5], "r²SCAN+rVV10": [-0.95, 0.89, 3.9, 5.5, 6.6], "optB88-vdW": [-0.75, 0.98, 3.0, 4.8, 6.0], "RPBE": [-1.01, 0.77, 5.2, 6.6, 7.6], "bonds_at_the_saddle": "C–H 1.79 Å", "log10_prefactor": 13.3}, {"step": "CHC* + CH* → CHCHC*", "times": "2", "rev-vdW-DF2": [-0.7, 0.97, 2.8, 4.6, 5.9], "r²SCAN+rVV10": [-0.64, 1.12, 1.2, 3.3, 4.8], "optB88-vdW": [-0.69, 0.97, 2.8, 4.6, 5.9], "RPBE": [-0.67, 0.95, 3.0, 4.8, 6.1], "bonds_at_the_saddle": "C–C 2.09 Å", "log10_prefactor": 13.2}]}]}, "competing_reactions": {"fastest_steps_of_each_reactant_and_ligand": {"HfCp2Cl2*": [{"step": "HfCp2Cl2* → HfCp2Cl* + Cl*", "values": "as above"}, {"step": "HfCp2Cl2* → Hf(cyclo[CCHCHCHCH])CpCl2* + H*", "rev-vdW-DF2": [-0.05, 0.74, 6.2, 7.3, 8.1], "r²SCAN+rVV10": [0.01, 0.78, 5.8, 7.0, 7.8], "optB88-vdW": [0.11, 0.83, 5.3, 6.6, 7.5], "RPBE": [0.36, 1.04, 3.0, 4.7, 5.8], "bonds_at_the_saddle": "C–H 1.52 Å", "log10_prefactor": 13.8}, {"step": "HfCp2Cl2* + Si* → HfCp2Cl* + SiCl*", "note": "Its top isn't a converged saddle, but is held where a learned potential's was.", "rev-vdW-DF2": [0.49, 0.59, 6.0, 7.1, 7.8], "r²SCAN+rVV10": [0.71, 0.77, 4.1, 5.5, 6.5], "optB88-vdW": [0.58, 0.62, 5.7, 6.8, 7.6], "RPBE": [0.93, 0.93, 3.6, 5.2, 6.2], "log10_prefactor": 12.2}, {"step": "HfCp2Cl2* → HfCp2Cl2(g)", "rev-vdW-DF2": [1.95, 1.95, -2.0, 1.5, 3.8], "r²SCAN+rVV10": [2.09, 2.09, -3.5, 0.2, 2.8], "optB88-vdW": [2.07, 2.07, -3.2, 0.4, 3.0], "RPBE": [0.21, 0.21, 13.0, 13.1, 13.1], "log10_prefactor": 18.6}], "SiH3N(CH3)2*": [{"step": "SiH3N(CH3)2* → SiH2N(CH3)2* + H*", "values": "as above"}, {"step": "SiH3N(CH3)2* → N(CH3)2* + SiH3*", "rev-vdW-DF2": [0.16, 7.3, 8.3, 9.0], "r²SCAN+rVV10": [0.2, 0.63, 6.7, 7.8, 8.6], "optB88-vdW": [0.16, 0.63, 6.7, 7.8, 8.5], "RPBE": [-0.01, 0.65, 6.5, 7.6, 8.4], "bonds_at_the_saddle": "N–Si 2.40 Å", "log10_prefactor": 13.3}, {"step": "SiH3N(CH3)2* → SiH3N(CH3)2(g)", "rev-vdW-DF2": [1.79, 1.79, 0.3, 3.4, 5.7], "r²SCAN+rVV10": [1.91, 1.91, -0.9, 2.5, 4.8], "optB88-vdW": [1.76, 1.76, 0.6, 3.7, 5.9], "RPBE": [0.61, 0.61, 12.9, 13.1, 13.1], "log10_prefactor": 19.2}], "(Cp)*": [{"step": "(Cp)* → cyclo[CCHCHCHCH]* + H*", "rev-vdW-DF2": [0.02, 1.38, -0.3, 1.9, 3.5], "r²SCAN+rVV10": [-0.01, 1.49, -1.5, 0.9, 2.7], "optB88-vdW": [0.13, 1.5, -1.7, 0.8, 2.6], "RPBE": [0.35, 1.67, -3.5, -0.7, 1.3], "bonds_at_the_saddle": "C–H 1.59 Å", "log10_prefactor": 14.0}]}, "the_precursor_alone": {"about": "One dose and purge of the precursor on the clean face at 400 °C, in rev-vdW-DF2's simulation.", "gases_given_off_less_taken_up_per_nm2": {"H2(g)": 2.3, "HfCp2Cl2(g)": -1.8, "HfCl4(g)": 0.89, "C2H2(g)": 0.049}, "left_on_each_nm2": {"CHCHCHC*": 1.3, "CHCHC*": 0.99, "Hf(cyclo[CCHCHCHCH])*": 0.55, "C2*": 0.46, "cyclo[CCHCHCHCH]*": 0.45, "Hf(cyclo[CCHCHCHCH])(Cp)*": 0.34}, "one_of_its_routes": "HfCp2Cl2(g) → 1/2 Hf(cyclo[CCHCHCHCH])(Cp)* + 1/2 HfCl4(g) + cyclo[CCHCHCHCH]* + 3/4 H2(g)", "steps": [{"step": "HfCp2Cl2(g) → HfCp2Cl2*", "values": "as above"}, {"step": "HfCp2Cl2* → Hf(cyclo[CCHCHCHCH])CpCl2* + H*", "values": "as above"}, {"step": "Hf(cyclo[CCHCHCHCH])CpCl2* → HfCpCl2* + cyclo[CCHCHCHCH]*", "note": "Its lowest proposed path had no saddle. Any further barrier is the height of a pose on that path over the lowest one.", "rev-vdW-DF2": [-0.79, 0.62, 7.1, 8.3, 9.2], "r²SCAN+rVV10": [-0.82, 0.63, 7.0, 8.2, 9.1], "optB88-vdW": [-0.76, 0.55, 7.9, 9.0, 9.7], "RPBE": [-0.77, 0.71, 6.2, 7.6, 8.5], "log10_prefactor": 13.8}, {"step": "HfCpCl2* → HfCpCl* + Cl*", "times": "1/2", "rev-vdW-DF2": [0.42, 0.61, 6.3, 7.4, 8.2], "r²SCAN+rVV10": [0.49, 0.71, 5.2, 6.5, 7.4], "optB88-vdW": [0.45, 0.66, 5.8, 7.0, 7.8], "RPBE": [0.38, 0.76, 4.7, 6.0, 7.0], "bonds_at_the_saddle": "Hf–Cl 3.57 Å", "log10_prefactor": 12.7}, {"step": "HfCpCl2* → HfCl2* + (Cp)*", "times": "1/2", "note": "Its top is the highest of several saddles.", "rev-vdW-DF2": [0.82, 1.42, -1.4, 1.1, 3.0], "r²SCAN+rVV10": [1.03, 1.61, -3.4, -0.5, 1.6], "optB88-vdW": [0.84, 1.39, -1.0, 1.5, 3.2], "RPBE": [0.93, 1.54, -2.7, 0.1, 2.1], "bonds_at_the_saddle": "Hf–C 3.26 Å", "log10_prefactor": 13.7}, {"step": "HfCpCl* → Hf(Cp)* + Cl*", "times": "1/2", "values": "as above"}, {"step": "(Cp)* → cyclo[CCHCHCHCH]* + H*", "times": "1/2", "values": "as above"}, {"step": "Hf(Cp)* + cyclo[CCHCHCHCH]* → Hf(cyclo[CCHCHCHCH])(Cp)*", "times": "1/2", "rev-vdW-DF2": [-0.3, 0.64, 6.2, 7.3, 8.1], "r²SCAN+rVV10": [-0.43, 0.62, 6.3, 7.4, 8.2], "optB88-vdW": [-0.29, 0.62, 6.3, 7.4, 8.2], "RPBE": [-0.13, 0.64, 6.1, 7.2, 8.1], "bonds_at_the_saddle": "Hf–C 2.87 Å", "log10_prefactor": 12.9}, {"step": "HfCl2* + Cl* → HfCl3*", "times": "1/2", "rev-vdW-DF2": [-0.56, 0.25, 9.6, 10.0, 10.4], "r²SCAN+rVV10": [-0.69, 0.26, 9.5, 9.9, 10.3], "optB88-vdW": [0.29, 9.2, 9.7, 10.1], "RPBE": [-0.62, 0.44, 7.6, 8.4, 9.0], "bonds_at_the_saddle": "Hf–Cl 3.42 Å", "log10_prefactor": 12.2}, {"step": "HfCl3* + Cl* → HfCl4*", "times": "1/2", "rev-vdW-DF2": [-0.08, 0.32, 8.3, 8.9, 9.3], "r²SCAN+rVV10": [-0.07, 0.35, 7.9, 8.5, 9.0], "optB88-vdW": [-0.05, 0.33, 8.2, 8.8, 9.2], "RPBE": [0.21, 0.66, 4.7, 5.9, 6.7], "bonds_at_the_saddle": "Hf–Cl 3.12 Å", "log10_prefactor": 11.6}, {"step": "HfCl4* → HfCl4(g)", "times": "1/2", "rev-vdW-DF2": [2.69, 2.69, -10.3, -5.5, -2.2], "r²SCAN+rVV10": [2.87, 2.87, -12.2, -7.1, -3.5], "optB88-vdW": [2.71, 2.71, -10.5, -5.6, -2.3], "RPBE": [1.09, 1.09, 6.8, 8.6, 9.8], "log10_prefactor": 18.2}, {"step": "2 H* → H2*", "times": "3/4", "rev-vdW-DF2": [0.09, 0.67, 6.5, 7.7, 8.6], "r²SCAN+rVV10": [0.1, 0.71, 6.1, 7.4, 8.3], "optB88-vdW": [0.05, 0.66, 6.6, 7.8, 8.6], "RPBE": [-0.03, 0.62, 7.1, 8.2, 9.0], "bonds_at_the_saddle": "H–H 1.29 Å", "log10_prefactor": 13.6}, {"step": "H2* → H2(g)", "times": "3/4", "rev-vdW-DF2": [0.38, 0.38, 11.0, 11.6, 11.9], "r²SCAN+rVV10": [0.44, 0.44, 10.4, 11.1, 11.5], "optB88-vdW": [0.37, 0.37, 11.2, 11.7, 12.1], "RPBE": [0.18, 0.18, 13.0, 13.1, 13.1], "log10_prefactor": 14.9}]}, "by_thermodynamics": {"about": "Each reactant's most favourable overall reaction by itself or with the film, whatever its rate, among the calculated solids and this network's gases, by rev-vdW-DF2's free energy at 300 °C.", "HfCp2Cl2": {"reaction": "19 HfSi(s) + HfCp2Cl2(g) → 19/2 HfSi2(s) + 10 HfC(s) + 1/2 HfCl4(g) + 5 H2(g)", "electronic energy, and free energy at 200, 300 and 400 °C with each gas at 1 bar, in eV": {"rev-vdW-DF2": [-5.4, -9.36, -9.87, -10.42], "r²SCAN+rVV10": [-4.81, -8.77, -9.28, -9.82], "optB88-vdW": [-6.1, -10.06, -10.57, -11.12], "RPBE": [-1.61, -5.57, -6.08, -6.63]}, "agreement": "The functionals agree on the sign at 300 °C, where they differ by up to 4.49 eV, or 50% of its mean size."}, "SiH3N(CH3)2": {"reaction": "7 HfSi(s) + SiH3N(CH3)2(g) → 4 HfSi2(s) + 2 HfC(s) + HfN(s) + 9/2 H2(g)", "electronic energy, and free energy at 200, 300 and 400 °C with each gas at 1 bar, in eV": {"rev-vdW-DF2": [-2.28, -4.82, -5.18, -5.56], "r²SCAN+rVV10": [-1.86, -4.4, -4.76, -5.14], "optB88-vdW": [-2.41, -4.95, -5.31, -5.69], "RPBE": [-0.63, -3.18, -3.54, -3.92]}, "agreement": "The functionals agree on the sign at 300 °C, where they differ by up to 1.77 eV, or 38% of its mean size."}}, "decomposition_in_the_gas": {"method": "Single points in Gaussian bases in our DFT code, on PBE0-D3(BJ) structures, for the single steps that a search with the learned potential OrbMol-v2 found likeliest. Saddles have transition-state theory's rates, and bonds that break without one a ceiling, from rejoining at every collision. The rates are for 10 Pa of the vapour in 100 Pa of N2, and are forward ones alone, so less is lost where the products rejoin. Surfaces, chains and routes of several steps aren't counted, and can be far faster. Against 5 measured rates of silanes' and aluminium alkyls' eliminations at high pressure, the rates were off by a mean factor of 18.1 in ωB97M-V, 19.8 in PBE0-D3(BJ) and 86.0 in r²SCAN-D4. As free-energy barriers, in ωB97M-V, 8 differences between them of over 0.2 eV (0.68 on average) were 29% off, and 100% had the right sign. So ωB97M-V missed our pass mark (tenfold, with differences under 50% off and 85% right in sign). No transition metal's rate was checked, nor the slowing at low pressure. These rates aren't in the simulation.", "HfCp2Cl2": {"fastest_at_400_°C": "HfCp2Cl2 → HfCpCl2 + Cp", "log10 of a ceiling on the calculated channels' forward rate per second at 200, 300 and 400 °C": {"ωB97M-V": [-21.7, -14.3, -9.2], "PBE0-D3(BJ)": [-20.1, -13.1, -8.1], "r²SCAN-D4": [-18.5, -11.7, -6.9], "ωB97M(2)": [-23.4, -15.8, -10.4]}}, "SiH3N(CH3)2": {"fastest_at_400_°C": "SiH3N(CH3)2 → SiHN(CH3)2 + H2", "log10 of the calculated channels' forward rate per second at 200, 300 and 400 °C": {"ωB97M-V": [-14.8, -9.8, -6.3], "PBE0-D3(BJ)": [-13.4, -8.7, -5.3], "r²SCAN-D4": [-12.9, -8.3, -4.9], "ωB97M(2)": [-15.8, -10.6, -7.0], "CCSD(T)": [-15.0, -10.0, -6.5]}}}}, "simulated_growth": {"about": "Simulated every 25 °C. Growth is the metal's atoms a nm² in the last cycle, and counts from 0.15. It's unlimited, as in chemical vapour deposition, if it's over 30 or if a dose of the precursor by itself still deposits over a quarter as much after 200 to 1,900 s of it, on the shared steps, which lack any traps or routes that this cycle's add. That deposit may then still be changing, by tenfold or more. What one reactant deposits otherwise is named at about that share, and etching is a net loss of the metal. Such rates assume an endless supply of gas. Self-limited growth needn't be saturated, since the cycle may clear the residues that stop a reactant by itself. A window is where growth is self-limited, the metal's share of the deposit is within 9 at.% of the film's, the precursor doesn't go on depositing with its residues, and no foreign solid is named. One is named only if it's favoured at the end of every dose (in unlimited growth, of the precursor's), among the elements and the incomplete set of compounds, nearly all binary, that were calculated. The face also has to hold over one atom a nm² of each of its foreign elements, even if only in whole ligands, so a solid may be favoured within a window too. Of several, the one that gains most for each of its atoms is named, though another may be more stable. All four functionals put every checked deposition from a halide, a carbonyl or RuO4 too far uphill, by about half of its enthalpy's mean size, so a lack of growth, or etching, may be false even where they agree.", "doubt": "The precursor's carbon has no sink in the model's main runs, so any that stays shuts the face, and limits the growth by assumption. A lack of deposition by the precursor alone, or a window's upper end, is therefore no sign that it's stable. In the other limit, if its carbon can also become graphite with no barrier, which may be too easy, the precursor alone first goes on depositing at 575 °C in rev-vdW-DF2. Only bare C atoms and chains become graphite, so any other fragments can jam the face, and delay that by over 100 K.", "rev-vdW-DF2": {"outcomes": {"50 °C": "no growth of HfSi, with solid C favoured", "75 °C": "no growth of HfSi, with solid SiC favoured", "100 °C": "no growth of HfSi, with solid Si3N4 favoured", "125 to 275 °C": "no growth of HfSi, with solid SiC favoured", "300 to 650 °C": "no growth of HfSi, with solid C favoured"}, "°C": [100, 150, 200, 250, 300, 350, 400], "Hf in a cycle": [0, 0, 0, 0, 0, 0, 0], "Si in a cycle": [0, 0, 0, 0, 0, 0, 0], "Hf from the precursor alone, with no sink for its carbon": [0, 0, 0, 0, 0, 0, 0], "Hf from the precursor alone, if its residues can form solids, and its carbon graphite, with no barrier": [0, 0, 0, 0, 0, 0, 0], "still_changing_in_the_last_cycle": "550 °C", "C left in broken ligands by its first dose": [2.1, 7.1, 7.1, 7.3, 8.3, 13, 16], "at_400_°C_where_the_cycles_give_no_growth": {"left_on_each_nm2": {"Si*": 15, "C2*": 5.2, "Hf(cyclo[CCHCHCHCH])*": 0.93}, "most_limiting_step": "The face is still slowly filling with C, of which the doses remove less than they bring."}}, "r²SCAN+rVV10": {"outcomes": {"50 to 650 °C": "no growth of HfSi, with solid SiC favoured"}, "°C": [100, 150, 200, 250, 300, 350, 400], "Hf in a cycle": [0, 0, 0, 0, 0, 0, 0], "Si in a cycle": [0, 0, 0, 0, 0, 0, 0], "Hf from the precursor alone, with no sink for its carbon": [0, 0, 0, 0, 0, 0, 0], "Hf from the precursor alone, if its residues can form solids, and its carbon graphite, with no barrier": [0, 0, 0, 0, 0, 0, 0], "still_changing_in_the_last_cycle": "650 °C", "C left in broken ligands by its first dose": [2.5, 6.3, 7.1, 7.1, 7.2, 7.6, 11], "at_400_°C_where_the_cycles_give_no_growth": {"left_on_each_nm2": {"Si*": 15, "C2*": 4.9, "Hf(cyclo[CCHCHCHCH])*": 0.84, "CHCHC*": 0.41}, "most_limiting_step": "The face is still slowly filling with C, of which the doses remove less than they bring."}}, "optB88-vdW": {"outcomes": {"50 °C": "no growth of HfSi, with solid C favoured", "75 °C": "no growth of HfSi, with solid Si3N4 favoured", "100 to 350 °C": "no growth of HfSi, with solid SiC favoured", "375 to 650 °C": "no growth of HfSi, with solid C favoured"}, "°C": [100, 150, 200, 250, 300, 350, 400], "Hf in a cycle": [0, 0, 0, 0, 0, 0, 0], "Si in a cycle": [0, 0, 0, 0, 0, 0, 0], "Hf from the precursor alone, with no sink for its carbon": [0, 0, 0, 0, 0, 0, 0], "Hf from the precursor alone, if its residues can form solids, and its carbon graphite, with no barrier": [0, 0, 0, 0, 0, 0, 0], "still_changing_in_the_last_cycle": "525 to 550 °C", "C left in broken ligands by its first dose": [4.0, 7.1, 7.1, 7.2, 7.3, 8.8, 14], "at_400_°C_where_the_cycles_give_no_growth": {"left_on_each_nm2": {"Si*": 15, "C2*": 5.0, "Hf(cyclo[CCHCHCHCH])*": 0.92}, "most_limiting_step": "Hf(Cp)* → Hf* + (Cp)*, in the dose and purge of SiH3N(CH3)2. Its barrier on the bare face is 1.99 eV. Made ten times faster both ways, it raises the growth a few cycles later from 5.9e-05 to 0.00039, the most of 2 tried that pile up no residue. Over the last 20 of 200 more cycles the mean growth is 0.00067 with that haste, and 5.3e-05 without. It makes a bare adatom, which real growth may not need."}}, "RPBE": {"outcomes": {"50 to 125 °C": "no growth of HfSi, with solid SiC favoured", "150 to 200 °C": "no growth of HfSi", "225 °C": "no growth of HfSi, with solid SiC favoured", "250 to 650 °C": "no growth of HfSi, with solid C favoured"}, "°C": [100, 150, 200, 250, 300, 350, 400], "Hf in a cycle": [0, 0, 0, 0, 0, 0, 0.0059], "Si in a cycle": [0, 0, 0, 0, 0, 0, 0.012], "Hf from the precursor alone, with no sink for its carbon": [0, 0, 0, 0, 0, 0, 0], "Hf from the precursor alone, if its residues can form solids, and its carbon graphite, with no barrier": [0, 0, 0, 0, 0, 0, 0.024], "still_changing_in_the_last_cycle": "500 to 525 °C", "C left in broken ligands by its first dose": [0, 0, 0, 0.011, 0.073, 0.31, 0.73], "at_400_°C_where_the_cycles_give_no_growth": {"left_on_each_nm2": {"Si*": 15, "C2*": 2.1, "Hf(cyclo[CCHCHCHCH])*": 0.18}, "most_limiting_step": "None was confirmed. Making HfCl* → Hf* + Cl* ten times faster both ways raises the growth a few cycles later from 0.0058 to 0.014, the most of 7 tried that pile up no residue, but that gain fades. Over the last 20 of 200 more cycles the mean growth is 0.0046 with that haste, and 0.0039 without. No other step was followed so long."}}, "rev-vdW-DF2, if every adsorbate crowds every other": {"50 to 275 °C": "no growth of HfSi", "300 to 525 °C": "no growth of HfSi, with solid C favoured", "550 to 650 °C": "no growth of HfSi"}, "rev-vdW-DF2, if a metal atom can join or leave the film with one halogen, as at a kink": {"50 °C": "no growth of HfSi, with solid C favoured", "75 °C": "no growth of HfSi, with solid SiC favoured", "100 °C": "no growth of HfSi, with solid Si3N4 favoured", "125 to 275 °C": "no growth of HfSi, with solid SiC favoured", "300 to 650 °C": "no growth of HfSi, with solid C favoured"}}, "one_simulated_cycle": {"about": "Cycle 100 of rev-vdW-DF2's simulation at 400 °C, on each nm². Only the largest amounts are given.", "doses": [{"dose": "HfCp2Cl2", "gases_given_off_less_taken_up": {}, "left_after_its_purge": {"Si*": 15, "C2*": 5.2, "Hf(cyclo[CCHCHCHCH])*": 0.93}, "change_in_solids": {}}, {"dose": "SiH3N(CH3)2", "gases_given_off_less_taken_up": {}, "left_after_its_purge": {"Si*": 15, "C2*": 5.2, "Hf(cyclo[CCHCHCHCH])*": 0.93}, "change_in_solids": {}}]}, "simulated_window_up_to_400_°C": {"rev-vdW-DF2": "none", "r²SCAN+rVV10": "none", "optB88-vdW": "none", "RPBE": "none", "agreement": "No functional has one.", "rev-vdW-DF2, if every adsorbate crowds every other": "none", "rev-vdW-DF2, if the steps whose tops weren't found have no barrier": "none", "rev-vdW-DF2, if a metal atom can join or leave the film with one halogen, as at a kink": "none"}}